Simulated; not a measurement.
{"formula": "Sc6PdIn5", "space_group": "Cmmm", "property": "magnetic moments under pressure", "method": {"name": "r²SCAN, from cells of slightly less and more volume with the shape and atoms relaxed, at 0 K", "program": "dft", "known_error": "In our tests of r²SCAN on three strongly magnetic metals, the net moment's fall with pressure was within 12% of the measured one in two of them, but three times too small in YFe₂, and in 29 crystals whose d ln m/d ln V was 1 or more, another meta-GGA found no magnetic order in half, and typically differed by a factor of two in the rest."}, "caution": "The crystal's structure or ground state is in some doubt; see the notes after the results.", "values": {"log_moment_slope_with_log_volume": 1.14, "hydrostatic_bulk_modulus_GPa": 77.3}, "structure": {"cell": {"a": 4.528, "b": 13.628, "c": 8.36}, "sites": [["Sc", "4k", 0, 0, 0.2402], ["Sc", "8n", 0, 0.3352, 0.2433], ["Pd", "2b", 0.5, 0, 0], ["In", "2c", 0.5, 0, 0.5], ["In", "4i", 0, 0.1613, 0], ["In", "4j", 0, 0.1669, 0.5]], "relaxed_in": "r²SCAN", "starting_structure": "a calculated one from the Alexandria database"}, "ground_state": {"method": "r²SCAN", "program": "dft", "energy_above_hull_meV_per_atom": 60, "magnetic_order": "antiferromagnetic", "kind_of_order_is_decided_in_this_method": false}, "notes_on_the_results": {"notes": ["With 2% less and more volume (steps of 0.02 in ln V), and the shape and atoms relaxed, in the same magnetic order, the pressure changes by +1.61 and −1.48 GPa, which is a bulk modulus of 77.3 GPa. Each 1% of volume changes a by 0.40%, b by 0.40% and c by 0.20%.", "The integral of the spin density's size, which is 0.20 μB per atom, changes by −2.26% when squeezed and by +2.32% when stretched, so d ln m/d ln V is 1.14.", "The remaining notes are on the crystal's structure and ground state.", "The magnetic order is undecided, since the lowest states are too close to rank with confidence. DFT often gives a metal weak moments that the real one lacks, so this one's may not be real."]}, "run_times": {"this_property": ["r²SCAN relaxation in a fixed cell, 6 runs (12 atoms, 384 k-points, spin-polarised): from 82 s (1 step) to 3.3 min (4 steps) on 16 vCPUs (Intel Xeon), summing to 14 min."]}}